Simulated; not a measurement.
{"formula": "CaLaCuAg", "space_group": "F-43m", "property": "relaxed structure and formation energy", "method": {"name": "r²SCAN", "program": "dft", "known_error": "On alloys and other crystals with few anions or none in our tests, it missed measured formation enthalpies by 0.05 eV per atom and volumes by 1.5% on average. Its competing phases and elements may have used any of our builds. Put on one zero, their energies agreed within 0.13 meV per atom in nine of ten, but about one magnetic run in fifty ended in another state."}, "notes": ["A learned potential took the relaxation's first steps, and DFT finished it. No distortion of lower symmetry was looked for, except any that an order of spins or orbitals brings, so the crystal may be unstable against one.", "The hull is built from a list of measured and predicted phases of these elements, in the same method. Most of those were relaxed by a learned potential and then loosely by DFT, which in a few left the potential's cell as it was.", "In our tests the cohesive energies of 22 transition metals missed by 0.4 eV per atom on average, and a compound carries its elements' errors in proportion.", "The states at the Fermi level are averaged over about 0.1 eV.", "The formation energy is relative to fcc Ca, double hcp La, fcc Cu and fcc Ag.", "Our list of phases has no other structure of this formula, so none was compared."], "values": {"formation_energy_eV_per_atom": -0.184, "energy_above_hull_meV_per_atom": 52, "cohesive_energy_eV_per_atom": 3.38, "band_gap_eV": 0.0, "states_at_fermi_level_per_eV_per_atom": 0.74, "unenhanced_sommerfeld_coefficient_mJ_per_K2_per_mol_of_atoms": 1.75, "density_g_per_cm3": 5.87, "volume_Å3_per_atom": 24.78, "magnetic_order": "none", "dimensions_of_bonding": 3, "is_polar": false, "nearest_neighbours_Å": {"Ca–Cu": 3.18, "La–Ag": 3.18, "La–Cu": 3.18}, "neighbours": {"Ca": "4 Cu at 3.18 Å, 4 Ag at 3.18 Å and 6 La at 3.67 Å", "La": "4 Cu at 3.18 Å, 4 Ag at 3.18 Å and 6 Ca at 3.67 Å", "Cu": "4 La at 3.18 Å and 4 Ca at 3.18 Å", "Ag": "4 La at 3.18 Å and 4 Ca at 3.18 Å"}, "shortest_distances_of_other_pairs_Å": {"Cu–Ag": 3.67}, "lowest_mixture_of_other_formulas": [{"formula": "Ca5Ag3", "space_group": "I4/mcm", "share_of_atoms": 0.286, "formation_energy_eV_per_atom": -0.257, "structure_is_from": "the Materials Project"}, {"formula": "CaLaAg2", "space_group": "Fm-3m", "share_of_atoms": 0.286, "formation_energy_eV_per_atom": -0.302, "structure_is_from": "the Materials Project"}, {"formula": "LaCu", "space_group": "Pnma", "share_of_atoms": 0.214, "formation_energy_eV_per_atom": -0.162, "structure_is_from": "the Materials Project"}, {"formula": "LaCu2", "space_group": "P6/mmm", "share_of_atoms": 0.214, "formation_energy_eV_per_atom": -0.195, "structure_is_from": "the Materials Project"}], "energy_above_that_mixture_meV_per_atom": 52}, "structure": {"cell": {"a": 7.346}, "sites": [["Ca", "4a", 0, 0, 0], ["La", "4b", 0.5, 0.5, 0.5], ["Cu", "4c", 0.25, 0.25, 0.25], ["Ag", "4d", 0.75, 0.75, 0.75]], "relaxed_in": "r²SCAN", "before_relaxation": {"source": "a calculated one from the Alexandria database", "space_group": "F-43m", "cell": {"a": 7.391}, "sites": [["Ca", "4a", 0, 0, 0], ["La", "4b", 0.5, 0.5, 0.5], ["Cu", "4c", 0.25, 0.25, 0.25], ["Ag", "4d", 0.75, 0.75, 0.75]]}}, "notes_on_the_results": {"notes": ["No lower state came from starting with parallel or opposed spins."]}, "run_times": {"relaxation_and_ground_state": ["The learned potential PET-MAD, first guess at the structure, which DFT may not use (4 atoms): 10 s on 4 vCPUs (Intel Xeon).", "r²SCAN single point, 9 runs: from 5 s (4 atoms, 7×7×7 k-mesh, light settings) to 31 s (8 atoms, 256 k-points, spin-polarised, light settings) on 4 vCPUs (Intel Xeon), summing to 1.7 min.", "r²SCAN relaxation, 2 runs (4 atoms, 4 steps): 8 s (7×7×7 k-mesh) and 22 s (13×13×13 k-mesh) on 4 vCPUs (Intel Xeon).", "r²SCAN single point with band energies (4 atoms, 432 k-points, bands at 96 k-points): 11 s on 4 vCPUs (Intel Xeon).", "Together these used 10 vCPU-minutes."]}}